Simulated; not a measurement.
{"material": "amorphous Al₃₂P₂₃Si₂₃B₂₂ oxide", "nominal_atomic_percent": {"Al": 11.25, "B": 7.73, "O": 64.85, "P": 8.08, "Si": 8.08}, "how_its_cells_were_made": "The learned potential PET-MAD-S 1.6 cooled 6 melts of about 100 atoms (starting temperature 3400 to 4400 K) at 93 to 120 K/ps, with its pressure corrected to DFT's, to 45% of their starting temperature, and then to 300 K in a few ps. VASP, in r²SCAN+rVV10 without spin, then relaxed each glass's atoms and volume at 0 K. Springs kept the hot anions from pairing. So fast a quench leaves more disorder than a real glass has, and the composition may really crystallise or unmix.", "caution": "Some of these results are doubtful; see the notes after them.", "cells": 6, "density": {"method": "The volume that VASP's r²SCAN+rVV10 gave after the learned potential's quench.", "known_error": "It was 4% from the measured density (root mean square) in 45 oxide glasses and dense films.", "g_per_cm3": 2.37}, "thermal_conductivity": {"method": "Calculated by the harmonic theory of Allen and Feldman, in r²SCAN+rVV10 without spin, by our plane-wave PAW DFT code. That relaxed each cell's atoms again at its volume, to 0.003 eV/Å, and found its force constants by perturbation theory, at 500 eV and Γ. They were interpolated to 4×4×4 wavevectors, with the long-ranged forces of the Born charges. A mode's diffusivity sums its couplings to the others by the heat flux, and we gave that sum's delta function a Gaussian's standard deviation of 1.6 to 1.7 meV, which is four spacings of the lower half of the modes. The modes have Bose–Einstein statistics, and the structure is frozen at every temperature. Anharmonicity, the long free paths of sound waves, any electrons' heat and a film's interfaces are left out.", "known_error": "It usually reads low, and it failed its check on films. For about 55 bulk oxide glasses at room temperature, it gave a median 0.8 of the measured value, and 0.65 to 1.1 for eight in ten. About a quarter of those were measured as diffusivities, which we multiplied by our own heat capacities. For 19 oxide and nitride films the median was 0.8 too, but that range was 0.5 to 1.6, and it predicted the changes between one laboratory's films no better than assuming none. In–Zn and In–Ga–Zn oxides read 0.45 to 0.75, and no oxide of Hf or Zr could be checked. Other temperatures are nearly unchecked, and the cold values can be much lower still, as Si₃N₄'s was at 100 K.", "numerical_tests": "In tests on three to fourteen oxide cells each, other k-points, a higher cutoff or HSE06 moved the value at 300 K by under 2%. Twice the atoms moved Al₂O₃'s by 2%, and SiO₂'s by −1 ± 8%. VASP's force constants, with our own sum, agreed within 3% in two cells.", "cautions": ["Some of these results are doubtful; see the notes after them."], "at_300_k_w_per_m_k": 0.791, "its_standard_error_over_the_cells": 0.03, "by_cell_at_300_k_w_per_m_k": {"1": 0.783, "2": 0.688, "3": 0.77, "4": 0.864, "5": 0.902, "6": 0.738}, "thermal_diffusivity_at_300_k_mm2_per_s": 0.435, "by_temperature_w_per_m_k": {"100 K": 0.4, "150 K": 0.549, "200 K": 0.655, "250 K": 0.733, "300 K": 0.791, "400 K": 0.872, "500 K": 0.923, "600 K": 0.957}, "notes_on_the_results": {"cautions": ["In cell 4, some interpolated modes away from Γ are imaginary, and are left out."]}}, "minimum_thermal_conductivity": {"method": "Cahill and Pohl's formula, for comparison, with the speeds of sound from Voigt's averages of VASP's r²SCAN+rVV10 elastic constants. For those a learned potential proposed how the ions follow a strain.", "known_error": "For about 75 oxides and nitrides, the value at 300 K was a median 1.0 times the measured one, and 0.7 to 1.6 for eight in ten. Such cells' Young's moduli average about a fifth under the measured ones, so the speeds are probably a tenth low.", "longitudinal_and_transverse_speeds_km_per_s": [5.51, 3.22], "at_300_k_w_per_m_k": 1.0, "at_high_temperature_w_per_m_k": 1.2}, "thermodynamics": {"method": "Our harmonic sums over the same r²SCAN+rVV10 modes of our DFT code, at constant volume.", "known_error": "They weren't checked against measurements. They leave out anharmonicity, expansion, the glass transition and the configurational entropy.", "heat_capacity_j_per_g_k": {"100 K": 0.275, "150 K": 0.43, "200 K": 0.562, "250 K": 0.674, "300 K": 0.768, "400 K": 0.913, "500 K": 1.01, "600 K": 1.08}, "vibrational_entropy_at_300_k_j_per_k_and_mole_of_atoms": 14.1, "zero_point_energy_mev_per_atom": 107.0}, "vibrations": {"method": "Our sums over the same harmonic r²SCAN+rVV10 modes and Allen–Feldman diffusivities of our DFT code, with the cells pooled. A participation ratio is 1 where all atoms share a mode's energy equally.", "known_error": "They weren't checked against measurements. In four cells of various glasses, VASP's wavenumbers agreed within about 5 cm⁻¹ (root mean square). So small a cell describes the lowest band poorly, and overstates a localised mode's participation ratio.", "columns": ["per cent of the modes", "their mean diffusivity in mm²/s", "per cent of the conductivity at 300 K", "their mean participation ratio at Γ", "per cent of the infrared intensity at Γ, by the Born charges of every cell"], "by_wavenumber_per_cm": {"0 to 100": [6.2, 0.809, 19.5, 0.45, 0.1], "100 to 200": [11.7, 0.637, 27.9, 0.47, 0.5], "200 to 300": [11.6, 0.472, 19.1, 0.43, 1.7], "300 to 400": [11.5, 0.374, 13.5, 0.41, 3.9], "400 to 500": [10.3, 0.281, 7.8, 0.4, 7.9], "500 to 600": [7.8, 0.262, 4.6, 0.37, 5.6], "600 to 700": [8.2, 0.24, 3.6, 0.29, 6.1], "700 to 800": [6.7, 0.191, 1.9, 0.27, 5.1], "800 to 900": [3.5, 0.09, 0.4, 0.13, 5.0], "900 to 1000": [2.9, 0.061, 0.2, 0.1, 6.5], "1000 to 1100": [6.0, 0.135, 0.5, 0.14, 17.7], "1100 to 1200": [6.5, 0.211, 0.7, 0.17, 17.8], "1200 to 1300": [3.6, 0.213, 0.3, 0.13, 8.4], "1300 to 1400": [1.3, 0.13, 0.0, 0.06, 3.3], "1400 to 1500": [1.4, 0.114, 0.0, 0.03, 6.8], "1500 to 1600": [0.8, 0.078, 0.0, 0.04, 2.2], "1600 to 1700": [0.2, 0.121, 0.0, 0.03, 0.9], "2100 to 2200": [0.1, 0.018, 0.0, 0.02, 0.4]}}, "dielectric_response": {"method": "Perturbation theory in r²SCAN+rVV10 by our DFT code, on a shifted 2×2×2 mesh, with the ions' part from the harmonic modes at Γ. One soft mode can dominate that part in a cell, so these are medians over every cell.", "known_error": "These weren't themselves checked against measurements. In 356 oxide cells both constants were a median 2% above those of a method in VASP, whose static constant erred by about 25% against measured oxides. That one was 1.6 to 1.8 times too high for five of nine films with much La or Zr, and only 0.4 to 0.6 of the four highest measured constants, those of Nb₂O₅, SrTa₂O₆, LaLuO₃ and a bismuth borate.", "electronic_dielectric_constant": 2.25, "static_dielectric_constant": 4.65, "mean_born_charges_e": {"Al": 2.78, "B": 2.19, "O": -1.58, "P": 3.52, "Si": 3.23}}, "notes_on_the_results": {"caution": ["In these cells, as last relaxed in r²SCAN+rVV10 by our DFT code, boron has only two neighbours within 2 Å at 1 of 46 sites. The learned potential's fast quench often leaves such atoms, which a real glass needn't have. In r²SCAN+rVV10, cells with them typically have a harmonic mode at 1,800 to 2,100 cm⁻¹, which cells without them lack."]}, "run_times": ["r²SCAN+rVV10 relaxation, perturbation theory with a field and Allen–Feldman sums in our DFT code, 6 runs (97 to 102 atoms): 352 to 500 s each on 16 vCPUs (AMD EPYC, Intel Xeon)."]}